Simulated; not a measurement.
{"material": "amorphous Ta₈₄Ge₉Ti₇ oxide", "family": "optical oxide films and glasses", "design": {"base": "Ta", "second": "Ti", "second_percent": 7, "third": "Ge", "third_percent": 9, "fourth": null, "fourth_percent": 0}, "nominal_atomic_percent": {"Ge": 2.63, "O": 70.76, "Ta": 24.56, "Ti": 2.05}, "method": "One cell of this glass, which learned potentials quenched from the melt and DFT then relaxed. One cell's values scatter about the glass's. Springs kept the hot anions from pairing. So fast a quench leaves more disorder than a real glass has, and the composition may really crystallise or unmix. VASP then calculated the cells in r²SCAN+rVV10 at one k-point, without spin. A cell counts as relaxed if no force is over 0.15 eV/Å. A learned potential proposes how the ions follow a strain or a field, and directions in which it slides are pinned. That can leave one cell's modulus a fifth too high. The moduli are Voigt's averages, an upper bound. Neighbours are counted within 1.32 times the cation's usual distance to its three nearest anions, and their means are over the cations. The mean bond length averages each kind of bond's median. The formation energy is from the elements' crystals and molecules, whose runs had their own cutoff and k-meshes, with no correction. The electrons' responses are plain r²SCAN's. The spectrum is of independent electrons on a finer mesh, with the empty bands raised by HSE06's shift. Tauc's line is fitted where α is 30,000 to 200,000 per cm, and no gap is given where it ends well below the cells' lowest transitions. The index is at 633 nm, from ε∞ in a finite field, with that spectrum's dispersion.", "check_against_measurements": {"summary": "Against measurements on dense films and bulk glasses of oxides and oxynitrides, this method's mean error, and its root-mean-square error in a change, were: density 1% low and 5% (45 cases); Young's modulus 18% low and 21% (29 cases); index 1% high and 3% (34 cases); dielectric constant κ 3% low and 37% (76 cases); Tauc gap 13% low and 23% (31 cases, and 1 with no value). Over amorphous materials of all sorts, they were 1% high and 2% for 50 bond lengths, and 1% high and 13% for 53 coordination numbers. No formation energy or thermal conductivity was compared.", "properties": {"density": {"bar": "met", "least_change_taken_as_resolved": "12%"}, "Young's modulus": {"bar": "missed, with an error in a change of 21% (23% among films), against a bar of 11% and 64% for predicting no change", "least_change_taken_as_resolved": "26%"}, "refractive index": {"bar": "missed, with an error in a change of 4.1% among films, against a bar of 3.5% and 19% for predicting no change", "least_change_taken_as_resolved": "7%"}, "dielectric constant κ": {"bar": "missed, with an error in a change of 37% (45% among films), against a bar of 15% and 90% for predicting no change", "least_change_taken_as_resolved": "57%"}, "Tauc gap": {"bar": "missed, with an error in a change of 23%, against a bar of 9% and 39% for predicting no change", "least_change_taken_as_resolved": "26%"}, "mean bond length": {"bar": "missed, with an error in a change of 2.7% among films, against a bar of 2% and 22% for predicting no change", "least_change_taken_as_resolved": "4%"}, "mean coordination number": {"bar": "missed, with an error in a change of 13% (15% among films), against a bar of 10% and 69% for predicting no change", "least_change_taken_as_resolved": "17%"}}}, "atoms_in_the_cell": {"Ge": 2, "O": 68, "Ta": 24, "Ti": 2}, "density_g_per_cm3": 7.056, "youngs_modulus_gpa": 75.161, "mean_coordination": 5.429, "mean_bond_length_angstrom": 1.949, "formation_energy_ev_per_atom": -2.93, "static_dielectric_constant": 16.554, "refractive_index": 2.082, "tauc_gap_ev": 4.546, "bulk_modulus_gpa": 51.534, "shear_modulus_gpa": 29.899, "electronic_dielectric_constant": 4.161, "hse06_gap_between_levels_at_gamma_ev": 4.688, "failures": [], "structure_from_the_learned_potential": {"cubic_cell_side_angstrom": 11.03, "positions_angstrom": {"Ge": [[4.649, 6.0, 11.026], [7.38, 7.148, 10.019]], "O": [[6.789, 2.684, 5.925], [5.995, 4.359, 2.188], [1.91, 2.508, 9.776], [5.953, 5.138, 6.92], [9.113, 6.637, 10.603], [10.991, 4.538, 5.258], [6.433, 5.839, 10.784], [5.796, 7.463, 8.606], [5.873, 5.988, 4.471], [8.065, 7.103, 8.39], [5.622, 10.524, 7.337], [4.582, 10.586, 9.74], [8.07, 5.716, 2.102], [1.998, 4.645, 3.013], [7.824, 1.808, 2.726], [1.505, 5.226, 9.293], [2.626, 8.283, 8.241], [4.139, 5.322, 9.339], [2.111, 6.666, 1.516], [10.213, 1.815, 4.483], [7.104, 7.961, 2.96], [10.827, 5.976, 2.904], [7.643, 0.471, 4.822], [9.246, 4.034, 0.835], [1.564, 3.372, 7.211], [4.727, 7.301, 6.515], [0.24, 5.438, 0.342], [10.339, 10.201, 9.174], [3.148, 6.501, 4.409], [0.946, 0.149, 1.617], [7.108, 8.338, 5.907], [4.105, 1.043, 6.051], [1.836, 2.262, 4.784], [2.491, 10.875, 7.893], [8.42, 10.392, 6.915], [0.48, 7.878, 9.651], [8.334, 3.909, 3.809], [3.644, 4.624, 0.588], [10.292, 1.761, 10.668], [4.105, 7.645, 10.371], [1.428, 2.774, 1.222], [4.084, 3.78, 4.936], [0.712, 7.282, 5.219], [3.432, 9.532, 1.341], [8.335, 5.626, 6.372], [3.221, 0.86, 2.957], [8.575, 1.458, 8.881], [10.639, 6.372, 7.532], [6.694, 8.604, 10.821], [10.993, 1.243, 7.043], [9.209, 7.311, 4.588], [5.742, 10.673, 1.329], [1.388, 8.601, 3.166], [7.416, 3.693, 8.867], [9.179, 3.071, 6.415], [4.083, 2.428, 8.378], [9.877, 4.331, 9.28], [0.4, 9.486, 6.989], [8.16, 10.283, 2.579], [4.861, 6.83, 1.641], [10.134, 9.736, 4.329], [5.452, 1.724, 3.584], [3.208, 5.418, 7.163], [7.323, 2.619, 0.282], [1.589, 10.713, 10.213], [5.73, 10.109, 4.26], [9.709, 7.957, 1.717], [1.993, 10.423, 4.63]], "Ta": [[6.53, 0.228, 2.933], [8.769, 2.997, 10.138], [4.951, 9.409, 0.078], [0.993, 1.365, 0.009], [3.785, 1.938, 4.495], [4.292, 5.564, 5.519], [8.873, 8.645, 3.169], [7.68, 3.609, 1.933], [6.744, 10.146, 5.923], [3.956, 6.986, 8.276], [8.397, 2.271, 4.706], [6.292, 6.273, 2.69], [10.14, 6.123, 5.732], [1.879, 4.632, 1.19], [0.354, 2.69, 5.773], [10.787, 6.047, 9.437], [2.261, 10.338, 2.582], [4.114, 0.575, 7.99], [9.635, 0.303, 7.928], [0.662, 9.234, 5.14], [7.505, 3.965, 7.051], [2.661, 3.842, 8.593], [1.575, 6.629, 3.264], [1.147, 9.453, 8.845]], "Ti": [[6.777, 6.935, 7.043], [9.768, 6.051, 1.377]]}}, "structure_relaxed_by_dft": {"cubic_cell_side_angstrom": 11.01, "positions_angstrom": {"Ge": [[4.63, 5.97, 0.026], [7.337, 7.12, 9.985]], "O": [[6.822, 2.578, 5.97], [5.959, 4.398, 2.207], [1.882, 2.578, 9.845], [5.955, 5.081, 6.884], [9.076, 6.626, 10.596], [0.003, 4.533, 5.241], [6.423, 5.819, 10.826], [5.821, 7.36, 8.615], [5.909, 6.029, 4.489], [8.073, 7.037, 8.36], [5.582, 10.449, 7.303], [4.54, 10.548, 9.7], [8.054, 5.718, 2.126], [2.047, 4.632, 3.061], [7.862, 1.814, 2.72], [1.479, 5.263, 9.229], [2.631, 8.281, 8.235], [4.13, 5.275, 9.349], [2.067, 6.643, 1.546], [10.219, 1.816, 4.458], [7.116, 7.985, 2.952], [10.808, 5.894, 2.907], [7.651, 0.409, 4.747], [9.21, 4.056, 0.838], [1.557, 3.344, 7.225], [4.757, 7.285, 6.534], [0.227, 5.446, 0.319], [10.316, 10.213, 9.172], [3.191, 6.515, 4.417], [0.916, 0.131, 1.639], [7.121, 8.305, 5.885], [4.125, 1.052, 6.013], [1.869, 2.27, 4.77], [2.461, 10.858, 7.85], [8.364, 10.407, 6.897], [0.459, 7.875, 9.619], [8.277, 3.908, 3.852], [3.608, 4.601, 0.628], [10.226, 1.762, 10.686], [4.083, 7.605, 10.338], [1.336, 2.78, 1.313], [4.124, 3.778, 4.9], [0.732, 7.25, 5.203], [3.409, 9.488, 1.321], [8.309, 5.597, 6.319], [3.233, 0.851, 2.913], [8.566, 1.507, 8.836], [10.596, 6.377, 7.48], [6.678, 8.59, 10.789], [10.979, 1.223, 7.012], [9.22, 7.352, 4.563], [5.719, 10.651, 1.301], [1.415, 8.568, 3.198], [7.352, 3.711, 8.879], [9.207, 3.074, 6.403], [4.055, 2.403, 8.378], [9.826, 4.333, 9.248], [0.378, 9.458, 6.983], [8.178, 10.296, 2.452], [4.825, 6.867, 1.644], [10.142, 9.767, 4.293], [5.482, 1.746, 3.532], [3.222, 5.398, 7.152], [7.278, 2.626, 0.317], [1.581, 10.741, 10.193], [5.703, 10.085, 4.204], [9.757, 7.948, 1.718], [2.007, 10.416, 4.631]], "Ta": [[6.544, 0.23, 2.895], [8.721, 3.01, 10.131], [4.928, 9.382, 0.072], [0.95, 1.382, 0.068], [3.804, 1.939, 4.45], [4.328, 5.544, 5.524], [8.89, 8.687, 3.127], [7.649, 3.635, 1.958], [6.71, 10.104, 5.883], [3.94, 6.957, 8.287], [8.397, 2.229, 4.685], [6.272, 6.311, 2.691], [10.105, 6.109, 5.687], [1.844, 4.63, 1.227], [0.376, 2.691, 5.763], [10.738, 6.065, 9.394], [2.256, 10.303, 2.58], [4.099, 0.556, 7.957], [9.609, 0.311, 7.905], [0.673, 9.217, 5.121], [7.521, 3.919, 7.051], [2.657, 3.837, 8.615], [1.581, 6.575, 3.327], [1.144, 9.463, 8.827]], "Ti": [[6.784, 6.889, 7.004], [9.751, 6.036, 1.374]]}}, "run_times": ["melt and quench on the learned potential PET-MAD-S 1.6 (with VASP's single points, to correct its pressure), 6 runs (96 to 103 atoms): 4,117 to 9,605 s each on 4 vCPUs (AMD EPYC, Intel Xeon).", "r²SCAN+rVV10 relaxation in VASP, 6 runs (96 to 103 atoms): 1,075 to 14,752 s each on 16 vCPUs (AMD EPYC).", "r²SCAN response to a field in VASP, 4 runs (96 to 99 atoms): 1,300 to 3,611 s each on 16 vCPUs (AMD EPYC, Intel Xeon).", "r²SCAN response to a field in VASP (again, by damped steps, as the Born charges had missed their sum rule), 2 runs (96 to 99 atoms): 3,977 to 4,367 s each on 16 vCPUs (AMD EPYC).", "r²SCAN+rVV10 force constants in VASP, 4 runs (96 to 99 atoms): 875 to 2,023 s each on 16 vCPUs (AMD EPYC, Intel Xeon).", "r²SCAN+rVV10 elastic constants in VASP, 6 runs (96 to 103 atoms): 2,330 to 3,095 s each on 16 vCPUs (AMD EPYC).", "HSE06 levels in VASP, 4 runs (96 to 99 atoms): 185 to 417 s each on 16 vCPUs (AMD EPYC, Intel Xeon).", "r²SCAN optical spectrum in VASP, 4 runs (96 to 99 atoms): 842 to 2,640 s each on 16 vCPUs (AMD EPYC)."]}